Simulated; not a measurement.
{"formula": "BaAg5Ga2", "space_group": "Immm", "property": "electric field gradients and quadrupole couplings", "method": {"name": "r²SCAN", "program": "dft", "known_error": "In our tests on 74 crystals, 83 quadrupole couplings of various elements lay typically 10% from the measured ones, and within 25% four times in five, though small ones can be far off."}, "notes": ["The gradients are for atoms at rest. Vzz is the tensor's principal value of largest size. A coupling is the size of eQVzz/h, for the isotope's tabulated quadrupole moment Q (Stone, IAEA, INDC(NDS)-0833, 2021). A site's number counts its element's sites in the structure's order."], "caution": "Some of these results are doubtful; see the notes after them.", "structure": {"cell": {"a": 4.338, "b": 7.543, "c": 10.48}, "sites": [["Ba", "2a", 0, 0, 0], ["Ag", "2d", 0.5, 0, 0.5], ["Ag", "8l", 0, 0.1842, 0.3528], ["Ga", "4j", 0.5, 0, 0.2514]], "relaxed_in": "r²SCAN", "starting_structure": "a calculated one from the Alexandria database"}, "values": {"sites": {"Ba": {"Vzz_1e21_V_per_m2": -5.16, "asymmetry": 0.85, "isotope": "137Ba", "quadrupole_coupling_size_MHz": 29.5, "highest_NQR_line_MHz": 16.4}, "Ag1": {"Vzz_1e21_V_per_m2": 7.48, "asymmetry": 0.94}, "Ag2": {"Vzz_1e21_V_per_m2": -6.07, "asymmetry": 0.3}, "Ga": {"Vzz_1e21_V_per_m2": -5.69, "asymmetry": 0.88, "Vzz_axis": "along c (towards a neighbouring Ag)", "isotope": "69Ga", "quadrupole_coupling_size_MHz": 23.5, "highest_NQR_line_MHz": 13.2}}}, "ground_state": {"method": "r²SCAN", "program": "dft", "energy_above_hull_meV_per_atom": 77, "magnetic_order": "none"}, "notes_on_the_results": {"notes": ["By Löwdin's projections, Ga's p orbital along the axis of Vzz holds 0.99 electrons, and the two across it 0.83 each on average. These counts move charge from anions to cations, so they compare only between sites with like neighbours, and to about 0.03 electron. In our tests an imbalance of under 0.2 electron followed the gradient poorly.", "At Ba, Ag1 and Ag2, a coarser mesh of k-points may change the gradient by up to a quarter, or by 0.04 × 10²¹ V/m² where it is small.", "Where the asymmetry is near 1, Vzz's sign and axis say little."]}, "run_times": {"this_property": ["r²SCAN single point with electric field gradients, 2 runs (8 atoms): 13 s (2,304 k-points) and 23 s (1,080 k-points) on 16 vCPUs.", "r²SCAN single point (8 atoms, 540 k-points): 60 s on 4 vCPUs (Intel Xeon).", "Together these used 14 vCPU-minutes."]}}